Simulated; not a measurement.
{"formula": "Ba3Ru2OsO9", "space_group": "R-3m", "property": "band gap", "method": {"name": "HSE06, without phonons or spin–orbit coupling", "program": "dft", "known_error": "In our one test on a magnet of a 4d or 5d metal HSE06's gap was about 2 eV wider than the measured one, and in 44 magnetic insulators of 3d metals it missed by 0.7 eV on average."}, "notes": ["The least direct gap is taken within one spin.", "HSE06's band edges were sought on its k-mesh, at points where the ground state's bands lie at or near their edges, and where its own levels pointed to a narrower gap. So a place that symmetry doesn't fix is usually taken from those bands, and is only rough.", "HSE06 with spin–orbit coupling isn't set up here for magnets.", "Spin–orbit coupling, which is left out, may change this gap.", "Coordinates of k are in the reciprocal axes of the conventional cell.", "The remaining notes are on the crystal's structure and ground state.", "Without a U, r²SCAN can turn an insulating oxide or halide with moments into a metal.", "The magnetic orders were compared without spin–orbit coupling, which is strong on Ru and Os, and can change which is lowest.", "r²SCAN can give a metal moments that are too large, or that the real one lacks, and can choose the wrong order."], "caution": "Some of these results are doubtful; see the notes after them.", "structure": {"cell": {"a": 5.794, "c": 21.603}, "sites": [["Ba", "3a", 0, 0, 0], ["Ba", "6c", 0, 0, 0.2213], ["Ru", "6c", 0, 0, 0.3832], ["Os", "3b", 0, 0, 0.5], ["O", "9e", 0.5, 0, 0], ["O", "18h", 0.1563, 0.8437, 0.5558]], "relaxed_in": "r²SCAN", "starting_structure": "a calculated one, made by putting other elements into a structure from the Materials Project or the Crystallography Open Database and relaxing it with the learned potential PET-OMat"}, "values": {"band_gap_eV": 0.68, "gap_type": "indirect", "valence_top_at": "Γ", "conduction_bottom_at": "near k = (0.33, 0.33, 0)", "least_direct_gap_eV": 0.75, "least_direct_gap_at": "Γ", "band_gap_with_spin_orbit_eV": null}, "ground_state": {"method": "r²SCAN", "program": "dft", "energy_above_hull_meV_per_atom": 11, "band_gap_eV": 0.0, "band_gap_with_spin_orbit_eV": 0.0, "magnetic_order": "ferrimagnetic", "kind_of_order_is_decided_in_this_method": false}, "notes_on_the_results": {"notes": ["Both edges belong to the spin of the negative moments.", "HSE06's state is the lower of two that were found with the d or f orbitals filled differently, by 12 meV per atom.", "HSE06 can hold up moments and open a false gap in a compound of a 4d or 5d metal that is really a metal, as many ruthenates and molybdates are.", "The structure was relaxed as a metal's, since r²SCAN leaves it no gap.", "The remaining notes are on the crystal's structure and ground state.", "The Ru and Os ions lie on a symmetry axis and, by a rough count from the net moment, may have their d level partly filled, and no run started from a Jahn–Teller distortion that alternates from ion to ion. So r²SCAN could have missed a gap that needs such a distortion, or an order of the orbitals or charges.", "Spin–orbit coupling takes the ground state's density of states at the Fermi level from 0.19 to 0.36 per eV per atom."]}, "run_times": {"this_property": ["HSE06 single point with band energies, 3 runs (15 atoms, 108 k-points, spin-polarised): from 85 s to 4.8 min (both of those: bands at 8 k-points) on 16 vCPUs (Intel Xeon), summing to 10 min.", "PBEsol+U single point, 3 runs (15 atoms, 16 k-points, spin-polarised): 11 to 64 s each on 4 vCPUs (Intel Xeon), summing to 86 s.", "PBEsol+U search for the lowest filling of the orbitals (15 atoms, 16 k-points, spin-polarised, light settings): 2.0 min on 4 vCPUs (Intel Xeon).", "PBEsol+U single point, 4 runs (15 atoms, 16 k-points, spin-polarised): 9 to 13 s each on 4 vCPUs (Intel Xeon), summing to 40 s.", "Together these used 3.0 vCPU-hours."]}}